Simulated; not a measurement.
{"formula": "LiY4CuO8", "space_group": "Cmmm", "property": "relaxed structure and formation energy", "method": {"name": "r²SCAN", "program": "dft", "known_error": "On oxides and halides in our tests, it missed measured formation enthalpies by 0.07 eV per atom and volumes by 1% on average. Its competing phases and elements may have used any of our builds. Put on one zero, their energies agreed within 0.13 meV per atom in nine of ten, but about one magnetic run in fifty ended in another state."}, "notes": ["A learned potential took the relaxation's first steps, and DFT finished it. No distortion of lower symmetry was looked for, except any that an order of spins or orbitals brings, so the crystal may be unstable against one.", "The hull is built from a list of measured and predicted phases of these elements, in the same method. Most of those were relaxed by a learned potential and then loosely by DFT, which in a few left the potential's cell as it was.", "In our tests the cohesive energies of 22 transition metals missed by 0.4 eV per atom on average, and a compound carries its elements' errors in proportion.", "A label such as Y1 counts that element's sites, in the structure's order.", "The formation energy is relative to bcc Li, hcp Y (ferromagnetic in r²SCAN, unlike the real metal; the moments lower that metal by about 40 meV per Y atom), fcc Cu and O₂ molecules.", "Our list of phases has no other structure of this formula, so none was compared.", "In our tests on oxides and fluorides of Cu or Ag that is beyond divalent, the gap in r²SCAN was typically 45 to 65% narrower than HSE06's, which may itself be too wide."], "values": {"formation_energy_eV_per_atom": -3.095, "energy_above_hull_meV_per_atom": 36, "cohesive_energy_eV_per_atom": 6.29, "band_gap_eV": 0.89, "gap_is_direct": false, "least_direct_gap_eV": 1.15, "density_g_per_cm3": 5.41, "volume_Å3_per_atom": 12.15, "magnetic_order": "none", "dimensions_of_bonding": 3, "is_polar": false, "nearest_neighbours_Å": {"Cu–O": 1.84, "Li–O": 1.99, "Y–O": 2.24}, "neighbours": {"Li": "4 O at 1.99 Å [LiO₄ square]", "Y1": "8 O (4 at 2.24 and 4 at 2.59 Å) [YO₈ cube]", "Y2": "8 O (4 at 2.24 and 4 at 2.59 Å) [YO₈ cube]", "Cu": "4 O at 1.84 Å [CuO₄ square]", "O1": "4 Y at 2.24 Å", "O2": "1 Cu at 1.84 Å, 1 Li at 1.99 Å and 4 Y at 2.59 Å"}, "shortest_distances_of_other_pairs_Å": {"Li–Y": 3.22, "Y–Cu": 3.22, "Y–Y": 3.48, "Li–Cu": 3.83}, "lowest_mixture_of_other_formulas": [{"formula": "Y2O3", "space_group": "Ia-3", "share_of_atoms": 0.714, "formation_energy_eV_per_atom": -3.871, "structure_is_from": "the Materials Project"}, {"formula": "LiCuO2", "space_group": "P2_1/c", "share_of_atoms": 0.286, "formation_energy_eV_per_atom": -1.28, "structure_is_from": "OQMD"}], "energy_above_that_mixture_meV_per_atom": 36}, "structure": {"cell": {"a": 5.417, "b": 11.59, "c": 5.417}, "sites": [["Li", "2a", 0, 0, 0], ["Y", "4i", 0, 0.35, 0], ["Y", "4j", 0, 0.1504, 0.5], ["Cu", "2c", 0.5, 0, 0.5], ["O", "8m", 0.25, 0.25, 0.2492], ["O", "8o", 0.2603, 0, 0.2605]], "relaxed_in": "r²SCAN", "before_relaxation": {"source": "a guess, made by putting other elements into a known structure and scaling its cell", "space_group": "Cmmm", "cell": {"a": 5.417, "b": 11.719, "c": 5.422}, "sites": [["Li", "2a", 0, 0, 0], ["Y", "4i", 0, 0.3509, 0], ["Y", "4j", 0, 0.1496, 0.5], ["Cu", "2c", 0.5, 0, 0.5], ["O", "8m", 0.25, 0.25, 0.2492], ["O", "8o", 0.2532, 0, 0.253]]}}, "notes_on_the_results": {"notes": ["Through its 4 O, Li shares edges with 8 Y, and corners with 4 Cu. Through its 8 O, each Y shares a face with 1 Y, edges with 2 Li, 8 Y and 2 Cu, and corners with 4 Y. Through its 4 O, Cu shares edges with 8 Y, and corners with 4 Li.", "No moments survive from a start with parallel spins.", "The band gap is indirect, from Γ to the zone-boundary point k = (0.5, 0.5, 0.5). The least direct gap lies at a point near k = (0.55, 0, 0.46). Here k is in the reciprocal axes of the conventional cell."]}, "run_times": {"relaxation_and_ground_state": ["The learned potential PET-MAD, first guess at the structure, which DFT may not use (14 atoms): 9 s on 4 vCPUs (Intel Xeon).", "r²SCAN single point, 3 runs (14 atoms): from 21 s (75 k-points, spin-polarised) to 26 s (288 k-points) on 4 vCPUs (Intel Xeon), summing to 72 s.", "r²SCAN relaxation (14 atoms, 120 k-points, 5 steps): 6 s on 16 vCPUs (Intel Xeon).", "r²SCAN single point with band energies (14 atoms, 144 k-points, bands at 149 k-points): 6 s on 16 vCPUs (Intel Xeon).", "r²SCAN single point with band energies, 2 runs (14 atoms, 144 k-points): 14 s (bands at 17 k-points) and 21 s (bands at 28 k-points) on 4 vCPUs (Intel Xeon).", "Together these used 11 vCPU-minutes."]}}